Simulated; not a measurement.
{"formula": "AcFeO3", "space_group": "Pm-3m", "property": "band gap", "method": {"name": "HSE06, without phonons or spin–orbit coupling, but for the values that name the coupling", "program": "dft", "known_error": "In our tests on 44 magnetic insulators of 3d metals, HSE06 missed the measured gap, mostly an edge of absorption, by 0.7 eV on average, and was usually too wide."}, "notes": ["Whether the gap is direct is judged in the zone of the magnetic cell, which is twice as large as the crystal's primitive cell and folds its bands.", "Excitations within a partly filled d shell can absorb light far below this gap.", "That is with the moments along c, and is only an estimate, since a magnet's band edges may be other states in the two methods.", "The remaining notes are on the crystal's structure and ground state.", "r²SCAN+U can choose the wrong magnetic order, or give one to a crystal that really has none."], "caution": "The crystal's structure or ground state is in some doubt; see the notes after the results.", "values": {"band_gap_eV": 3.69, "gap_type": "indirect", "least_direct_gap_eV": 3.85, "band_gap_with_spin_orbit_eV": 3.68, "sizes_of_the_largest_moments_within_atomic_spheres_μB": {"Fe": 3.95}}, "structure": {"cell": {"a": 3.981}, "sites": [["Fe", "1a", 0, 0, 0], ["Ac", "1b", 0.5, 0.5, 0.5], ["O", "3d", 0.5, 0, 0]], "relaxed_in": "r²SCAN+U (U = 2.5 eV on Fe)", "starting_structure": "a calculated one from the Materials Project"}, "ground_state": {"method": "r²SCAN+U", "program": "dft", "energy_above_hull_meV_per_atom": 9, "band_gap_eV": 2.75, "band_gap_with_spin_orbit_eV": 2.74, "magnetic_order": "antiferromagnetic"}, "notes_on_the_results": {"notes": ["The gap with spin–orbit coupling is HSE06's, less the 0.01 eV that the coupling takes from the gap in r²SCAN+U on this structure.", "The remaining notes are on the crystal's structure and ground state.", "The crystal lies 9 meV per atom above another structure of this formula, one built by analogy with a form of PrFeO₃, in space group Pnma."]}, "run_times": {"this_property": ["HSE06 single point (10 atoms, 4×4×4 k-mesh, spin-polarised): 11 s on 16 vCPUs (AMD EPYC)."]}}